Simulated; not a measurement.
{"formula": "Zn3V4(PO4)6", "space_group": "P-1", "property": "magnetic ordering temperature, exchange couplings and magnons", "method": {"name": "r²SCAN+U (U = 1 eV on V) fit to collinear orders' energies, with a classical Monte Carlo", "program": "The DFT code and UppASD 6.0.2", "known_error": "On oxides and fluorides with a U it was mostly too low, and came within a quarter of the measured ordering temperature for 7 of 9 in our first test but only 1 of 11 in a second, where it gave 0.1 to 2 times the measured one, and it was far too high for a ferromagnetic iodide."}, "notes": ["The couplings are from the energies of collinear orders, with the relaxed crystal held. 24 runs were made, in cells of up to 74 atoms. The k-meshes have 12 to 36 points.", "The magnons are from linear spin-wave theory without anisotropy.", "The Curie–Weiss temperature is much rougher than an ordering temperature, and can have the wrong sign where couplings compete.", "A coupling's neighbours are the number of such pairs that an atom of its first site has, on average.", "With the same couplings, quantum spins S would have mean-field and Curie–Weiss temperatures (S + 1)/S times as large as these classical ones.", "With a U the couplings and magnons may still be too strong. Classical spins order too low, which can hide that in the temperature.", "An element's sites are numbered as they come in the structure.", "The remaining notes are on the crystal's structure and ground state.", "In our tests on oxides, the gap in r²SCAN with a U missed measured ones by 0.5 eV on average, and was about as often too wide as too narrow.", "r²SCAN+U can choose the wrong magnetic order, or give one to a crystal that really has none."], "caution": "Some of these results are doubtful; see the notes after them.", "structure": {"cell": {"a": 6.366, "b": 7.861, "c": 9.366, "alpha": 105.64, "beta": 108.58, "gamma": 101.09}, "sites": [["Zn", "1a", 0, 0, 0], ["Zn", "2i", 0.2831, 0.8129, 0.293], ["V", "2i", 0.0444, 0.7148, 0.5223], ["V", "2i", 0.3894, 0.4618, 0.1143], ["P", "2i", 0.0867, 0.5917, 0.8337], ["P", "2i", 0.2277, 0.1437, 0.7683], ["P", "2i", 0.3964, 0.2305, 0.3676], ["O", "2i", 0.0164, 0.1795, 0.6571], ["O", "2i", 0.0628, 0.5416, 0.6548], ["O", "2i", 0.1035, 0.7885, 0.9129], ["O", "2i", 0.1238, 0.5407, 0.1626], ["O", "2i", 0.2151, 0.9428, 0.708], ["O", "2i", 0.2286, 0.201, 0.9409], ["O", "2i", 0.2454, 0.2789, 0.4602], ["O", "2i", 0.2754, 0.0343, 0.2374], ["O", "2i", 0.3075, 0.5427, 0.9197], ["O", "2i", 0.3688, 0.762, 0.5059], ["O", "2i", 0.449, 0.3642, 0.2833], ["O", "2i", 0.4558, 0.2645, 0.7705]], "relaxed_in": "r²SCAN+U (U = 1 eV on V)", "starting_structure": "a measured one from the Crystallography Open Database"}, "values": {"neel_temperature_K": null, "mean_field_temperature_K": 87, "curie_weiss_temperature_K": -41, "model_keeps_the_order": true, "magnon_bandwidth_meV": 12, "fastest_magnon_speed_km_per_s": 1.7, "slowest_magnon_speed_km_per_s": 0.88, "mean_spins_with_what_they_induce_μB": {"V1": 2.0, "V2": 2.0}, "chief_couplings": [{"pair": "V2–V2", "distance_Å": 3.04, "neighbours": 1, "spins": "opposed", "J_meV": -22.0}, {"pair": "V2–V2", "distance_Å": 4.96, "neighbours": 1, "spins": "opposed", "J_meV": 0.08}, {"pair": "V2–V2", "distance_Å": 6.37, "neighbours": 2, "spins": "parallel", "J_meV": 0.11}, {"pair": "V1–V1", "distance_Å": 3.2, "neighbours": 1, "spins": "parallel", "J_meV": 0.8}, {"pair": "V1–V1", "distance_Å": 4.74, "neighbours": 1, "spins": "opposed", "J_meV": -0.08}, {"pair": "V1–V1", "distance_Å": 6.37, "neighbours": 2, "spins": "parallel", "J_meV": 0.22}, {"pair": "V1–V2", "distance_Å": 4.81, "neighbours": 1, "spins": "opposed", "J_meV": 0.02}, {"pair": "V1–V2", "distance_Å": 5.13, "neighbours": 1, "spins": "opposed", "J_meV": 0.05}, {"pair": "V1–V2", "distance_Å": 5.31, "neighbours": 1, "spins": "opposed", "J_meV": -1.8}, {"pair": "V1–V2", "distance_Å": 5.35, "neighbours": 1, "spins": "parallel", "J_meV": 0.3}, {"pair": "V1–V2", "distance_Å": 6.15, "neighbours": 1, "spins": "parallel", "J_meV": 0.47}, {"pair": "V1–V2", "distance_Å": 6.28, "neighbours": 1, "spins": "parallel", "J_meV": 0.28}, {"pair": "V1–V2", "distance_Å": 6.31, "neighbours": 1, "spins": "opposed", "J_meV": 0.2}]}, "ground_state": {"method": "r²SCAN+U", "program": "dft", "energy_above_hull_meV_per_atom": 0, "magnetic_order": "antiferromagnetic"}, "notes_on_the_results": {"notes": ["They are fitted to E = −Σ J e·e over pairs of unit vectors, so a positive J favours parallel spins. There are 16 couplings, out to 6.8 Å, which take in those of longer bonds. Of the couplings, 3 are too small to tell from none, and taken as none. The fit misses the energies by 0.01 meV per spin, where those energies span 14 meV per spin.", "All of one atom's couplings add up to: V1 +3.90, V2 +24.7 meV. In such a sum each counts as positive where it favours this order. In the model, parallel spins lie 12 meV per spin above this order, with the structure held.", "In the model this order is stable against every small turn, so no spiral, canting or other order lies lower.", "In a classical Monte Carlo (UppASD) it orders at 10 K, against 87 K in mean field. Many other orders have almost the same energy, and the order in which the simulated sample began may only be frozen in, so the Monte Carlo's figure is an upper bound."]}, "run_times": {"this_property": ["r²SCAN+U single point, 24 runs (spin-polarised): from 20 s (37 atoms, 36 k-points) to 65 s (74 atoms, 18 k-points) on 16 vCPUs, summing to 13 min.", "UppASD, classical Heisenberg Monte Carlo temperature scan with the model's ground state and spin waves (8 spins and 44 couplings per cell, supercells of some thousands of spins): 26 s on 16 vCPUs (AMD EPYC).", "Together these used 3.6 vCPU-hours."]}}